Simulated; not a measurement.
{"material": "amorphous SiO₂/largely crystalline HfO₂ with an oxide layer of 75% Gd and 25% Sr", "family": "dipole layers between amorphous silica and largely crystalline hafnia", "design": {"dopant": "Sr", "codopant": "Gd", "share": 75}, "added_cations_1e14_per_cm2": {"Gd": 5.44, "Sr": 1.81}, "method": "Learned potentials made this structure. NEP89 quenched the two films, and PET-MAD relaxed them, and then, with every mass set to 25 u, melted the middle of the stack at 5000 K, held it at 3200 K for 4.5 ps, cooled it to 1400 K in 9 ps and then to 100 K, and relaxed it. r²SCAN in VASP at 420 eV (PAW, Γ point, dipole correction) then relaxed it for up to 12 steps, towards 0.12 eV/Å. Atoms tagged 0 stayed where the potentials put them, and those tagged 2 moved as one body. A threshold shift is the vacuum step of a blank, which is the same stack with a layer of HfO₂, less this stack's. The learned potential is poor for open 4f shells, so it melted Y in place of Gd, and only the DFT relaxation tells the two apart. There Gd is trivalent, with its 4f electrons held in the core, so their levels are left out of the gap. Our DFT code has no PAW file of Eu, Gd or Yb with 4f in the core, so VASP calculated these cells. The undoped ones are our DFT code's.", "check_against_measurements": "This method missed its check: for six elements, differences between mean shifts were 0.32 V off, where 0.25 was allowed and predicting no change gives 0.44. That supports a large change's direction, and not its size. The other quantities are unchecked. Measured with Gd alone, in other stacks: about −0.35 V from a cap of unknown dose, though +0.11 V without the gate's silicon overlayer (Caraveo-Frescas et al., Applied Physics Letters, 2012). Measured with Sr alone, in other stacks: the most negative of five caps of unknown dose (Kirsch et al., Applied Physics Letters, 2008), whose shifts were 0.25 to 0.6 V in size (Sivasubramani et al., VLSI Symposium 2007).", "limits": "There is no silicon channel, gate metal or fixed charge, and the layer was put at the interface by hand. The potentials have no explicit long-range electrostatics. PET-MAD's energies favour large dipoles more than r²SCAN's do, so it probably exaggerates differences between layers. The slab's free faces can set its gap. The melt's height is fixed by an assumed volume for each oxide, which the added thickness mostly repeats.", "note": "This is one small glass. Its step scatters from glass to glass by 0.6 to 1.2 V, depending on the layer, so only the mean of many is a prediction. A state's shares are of its weight inside VASP's PAW spheres, and another division would give other shares.", "zero_of_the_shifts": "The blank only adds HfO₂ to HfO₂, which should shift nothing, yet its vacuum step lies 0.26 ± 0.05 V from that of the stack with no layer, for an unknown cause. So the zero of these shifts is unsure by about that much, and those from the blank were mostly more negative than the measured ones.", "threshold_shift_of_all_cells_V": {"mean": -0.618, "standard_error": 0.074, "cells": 128, "mean_from_the_stack_with_no_layer": -0.353}, "r2SCAN": {"vacuum_step_hafnia_less_silica_eV": 0.126, "slab_gap_eV": 3.726, "highest_filled_state_shares": {"O": 0.92, "Si": 0.0, "Hf": 0.08, "Gd": 0.0, "Sr": 0.0}, "lowest_empty_state_shares": {"O": 0.54, "Si": 0.24, "Hf": 0.03, "Gd": 0.14, "Sr": 0.05}, "threshold_shift_V": -1.984, "largest_force_left_eV_per_angstrom": 0.108, "dopants": {"Gd": {"effective_coordination_number": 5.54, "oxygen_bond_angstrom": 2.301, "share_of_its_oxygens_on_Si": 0.29, "share_of_its_oxygens_on_Hf": 0.75}, "Sr": {"effective_coordination_number": 4.67, "oxygen_bond_angstrom": 2.534, "share_of_its_oxygens_on_Si": 0.56, "share_of_its_oxygens_on_Hf": 0.56}}, "Si_O_Si_bridges": 44, "oxygens_on_one_Si": 8, "O_O_bonds": 0}, "structure_from_the_learned_potentials": {"cell_angstrom": [10.5, 10.5, 29.0], "elements": "O O Si O Si O O O O O Si Si O O O O O O O Si O O Si O O O O O Si O O O O Si O Si O Si O O Si O O O Si O O O Si O Si Si Si Si Si O O O O O O O O O Si Si Si Si O Si O Si Hf O O O Hf Hf O O O O O O Hf Hf O O O O O O O O O O O O O O O Hf Hf O O Hf Hf O O Hf Hf O O O Hf O O Hf Hf Hf O Hf O O O O O Hf O O Hf Hf O Hf O O O O Hf Hf O O Hf Hf O O O O O O Gd O O Gd Sr Gd O O Gd Gd O Sr Gd", "tags": "0001001101111000001110110011010100000101011001001011111111001111100000001122122121212221211112212222221121111222212211221121211222112111121211121111111111111111111", "positions_angstrom": [[3.497, 2.172, 6.181], [4.709, 10.22, 8.508], [0.591, 2.062, 8.543], [7.368, 2.523, 9.234], [2.102, 1.363, 6.191], [1.678, 7.81, 5.083], [0.772, 2.078, 10.152], [2.824, 3.408, 11.133], [9.574, 1.588, 8.199], [8.76, 0.524, 10.432], [6.766, 3.948, 9.653], [8.614, 5.697, 11.498], [5.434, 3.909, 10.585], [1.025, 2.388, 5.525], [9.637, 4.157, 6.274], [4.038, 8.484, 5.735], [7.383, 0.137, 8.15], [5.687, 0.768, 6.341], [5.169, 7.412, 10.491], [3.996, 4.519, 11.037], [9.631, 6.429, 10.459], [10.448, 8.305, 8.816], [4.504, 1.013, 9.482], [7.897, 4.48, 10.707], [1.365, 6.654, 7.463], [8.922, 6.267, 7.894], [7.748, 7.946, 9.531], [2.402, 7.85, 9.74], [2.509, 8.99, 5.841], [9.096, 9.257, 12.56], [2.26, 10.498, 5.316], [3.065, 0.982, 10.21], [4.19, 7.248, 8.111], [8.236, 1.189, 9.018], [9.948, 6.637, 5.548], [6.011, 10.142, 7.482], [7.526, 5.428, 5.854], [3.829, 7.046, 9.628], [5.747, 3.474, 6.256], [5.184, 0.08, 13.363], [4.978, 2.168, 6.795], [7.376, 6.79, 11.854], [1.171, 0.344, 14.869], [4.911, 2.234, 8.438], [9.001, 5.64, 6.402], [6.5, 9.264, 11.513], [5.216, 6.1, 6.216], [1.629, 1.094, 7.739], [0.667, 1.491, 13.861], [0.963, 3.523, 7.902], [5.669, 0.63, 14.876], [9.205, 7.275, 9.13], [6.065, 0.215, 12.034], [2.105, 1.97, 11.073], [6.716, 7.866, 10.787], [3.494, 5.499, 9.859], [3.923, 5.275, 12.432], [1.788, 1.63, 12.613], [6.573, 4.87, 8.308], [2.074, 9.091, 7.394], [7.42, 0.999, 12.514], [5.502, 1.016, 10.757], [0.336, 2.949, 14.544], [5.877, 2.213, 14.708], [8.884, 0.228, 12.065], [6.244, 4.941, 6.701], [4.938, 7.596, 6.743], [1.471, 7.997, 8.389], [6.199, 8.6, 7.016], [1.042, 6.544, 5.864], [1.518, 5.007, 5.581], [0.704, 3.779, 6.3], [9.929, 9.332, 19.75], [8.088, 5.235, 20.168], [6.353, 6.549, 22.102], [9.853, 4.026, 21.912], [6.29, 3.846, 19.748], [8.103, 5.434, 22.394], [8.098, 9.313, 23.848], [6.474, 5.007, 18.095], [6.353, 4.025, 21.91], [1.097, 5.206, 15.758], [2.852, 6.549, 22.104], [1.271, 8.031, 19.969], [4.602, 5.435, 22.394], [1.101, 0.186, 22.38], [8.106, 6.874, 23.914], [9.821, 10.484, 18.132], [9.852, 1.306, 22.094], [4.593, 0.006, 20.242], [8.066, 10.031, 20.228], [6.405, 7.756, 14.989], [4.62, 5.069, 20.287], [4.6, 9.314, 23.852], [4.602, 6.873, 23.917], [4.308, 5.097, 15.624], [6.35, 9.277, 21.898], [4.601, 4.06, 23.863], [9.853, 6.552, 22.092], [4.6, 1.618, 23.909], [9.853, 9.28, 21.896], [6.353, 8.024, 23.484], [2.814, 6.22, 16.348], [6.076, 10.317, 18.163], [2.852, 9.275, 21.898], [8.082, 6.214, 18.213], [5.87, 8.815, 16.573], [3.005, 2.561, 18.101], [4.493, 10.465, 15.819], [1.101, 5.434, 22.393], [9.853, 8.022, 23.479], [1.103, 4.06, 23.865], [1.102, 1.618, 23.911], [6.674, 4.784, 14.096], [2.852, 8.023, 23.485], [2.851, 1.301, 22.092], [4.646, 2.612, 20.018], [4.531, 1.288, 18.528], [9.852, 2.768, 23.492], [6.352, 2.767, 23.49], [1.115, 0.013, 20.234], [9.836, 3.719, 19.804], [8.101, 4.06, 23.866], [8.104, 2.651, 19.578], [2.85, 4.025, 21.909], [8.612, 5.747, 16.292], [6.914, 7.902, 18.146], [4.6, 0.185, 22.378], [1.097, 6.873, 23.914], [6.352, 1.301, 22.096], [9.964, 4.127, 16.297], [2.95, 9.116, 19.812], [8.102, 1.618, 23.912], [0.88, 6.56, 18.731], [6.047, 2.436, 17.81], [10.057, 2.664, 17.694], [2.829, 7.25, 14.559], [1.101, 9.313, 23.851], [2.918, 3.968, 19.722], [8.102, 0.188, 22.379], [2.912, 10.292, 18.109], [9.965, 5.07, 18.251], [6.194, 9.099, 19.773], [2.852, 2.767, 23.488], [4.538, 7.992, 19.754], [8.26, 3.002, 15.795], [4.148, 7.894, 16.747], [9.356, 5.238, 12.836], [1.098, 2.777, 19.934], [1.07, 5.246, 20.32], [5.052, 6.311, 13.994], [9.784, 1.314, 12.926], [6.982, 10.452, 15.592], [7.856, 3.079, 13.675], [1.519, 4.959, 13.392], [2.542, 9.279, 15.852], [2.571, 5.41, 18.255], [9.504, 7.556, 18.898], [6.1, 3.979, 16.151], [1.169, 1.291, 18.361], [1.505, 7.703, 17.138], [8.601, 7.438, 14.221], [8.095, 1.358, 17.654]]}, "structure_after_r2SCAN": {"cell_angstrom": [10.5, 10.5, 29.0], "elements": "O O Si O Si O O O O O Si Si O O O O O O O Si O O Si O O O O O Si O O O O Si O Si O Si O O Si O O O Si O O O Si O Si Si Si Si Si O O O O O O O O O Si Si Si Si O Si O Si Hf O O O Hf Hf O O O O O O Hf Hf O O O O O O O O O O O O O O O Hf Hf O O Hf Hf O O Hf Hf O O O Hf O O Hf Hf Hf O Hf O O O O O Hf O O Hf Hf O Hf O O O O Hf Hf O O Hf Hf O O O O O O Gd O O Gd Sr Gd O O Gd Gd O Sr Gd", "tags": "0001001101111000001110110011010100000101011001001011111111001111100000001122122121212221211112212222221121111222212211221121211222112111121211121111111111111111111", "positions_angstrom": [[3.497, 2.172, 6.181], [4.709, 10.22, 8.508], [0.591, 2.062, 8.543], [7.382, 2.536, 9.218], [2.102, 1.363, 6.191], [1.678, 7.81, 5.083], [0.797, 2.102, 10.141], [2.882, 3.378, 11.126], [9.574, 1.588, 8.199], [8.773, 0.544, 10.412], [6.778, 3.951, 9.652], [8.609, 5.748, 11.465], [5.463, 3.907, 10.6], [1.025, 2.388, 5.525], [9.637, 4.157, 6.274], [4.038, 8.484, 5.735], [7.383, 0.137, 8.15], [5.687, 0.768, 6.341], [5.161, 7.391, 10.461], [4.005, 4.526, 10.986], [9.637, 6.443, 10.418], [10.448, 8.305, 8.816], [4.501, 1.014, 9.472], [7.912, 4.484, 10.712], [1.365, 6.654, 7.463], [8.922, 6.267, 7.894], [7.738, 7.98, 9.464], [2.391, 7.792, 9.74], [2.509, 8.99, 5.841], [9.172, 9.342, 12.519], [2.26, 10.498, 5.316], [3.07, 0.956, 10.202], [4.19, 7.248, 8.111], [8.236, 1.189, 9.018], [9.948, 6.637, 5.548], [6.011, 10.142, 7.482], [7.526, 5.428, 5.854], [3.819, 6.994, 9.612], [5.747, 3.474, 6.256], [5.116, 0.158, 13.252], [4.978, 2.168, 6.795], [7.398, 6.849, 11.764], [1.038, 0.609, 14.909], [4.911, 2.234, 8.438], [9.001, 5.64, 6.402], [6.461, 9.272, 11.455], [5.216, 6.1, 6.216], [1.629, 1.094, 7.739], [0.633, 1.684, 13.789], [0.963, 3.523, 7.902], [5.597, 0.895, 14.694], [9.197, 7.298, 9.108], [6.065, 0.232, 11.974], [2.127, 1.964, 11.064], [6.701, 7.89, 10.716], [3.537, 5.421, 9.719], [3.876, 5.429, 12.278], [1.786, 1.586, 12.578], [6.573, 4.87, 8.308], [2.074, 9.091, 7.394], [7.413, 1.004, 12.455], [5.543, 1.045, 10.691], [0.403, 3.19, 14.352], [5.774, 2.452, 14.372], [8.905, 0.309, 12.049], [6.244, 4.941, 6.701], [4.938, 7.596, 6.743], [1.471, 7.997, 8.389], [6.199, 8.6, 7.016], [1.042, 6.544, 5.864], [1.518, 5.007, 5.581], [0.704, 3.779, 6.3], [9.859, 9.5, 19.41], [8.039, 5.436, 19.847], [6.279, 6.712, 21.741], [9.779, 4.189, 21.552], [6.189, 3.999, 19.426], [8.029, 5.597, 22.034], [8.025, 9.476, 23.487], [6.371, 5.234, 17.845], [6.279, 4.188, 21.55], [0.956, 5.524, 15.527], [2.779, 6.711, 21.743], [1.184, 8.182, 19.676], [4.528, 5.598, 22.033], [1.027, 0.349, 22.019], [8.032, 7.037, 23.554], [9.73, 10.62, 17.786], [9.778, 1.468, 21.733], [4.504, 0.171, 19.895], [7.996, 10.198, 19.882], [6.502, 8.037, 14.735], [4.529, 5.225, 19.939], [4.526, 9.477, 23.491], [4.529, 7.036, 23.557], [4.24, 5.337, 15.353], [6.276, 9.44, 21.538], [4.527, 4.223, 23.503], [9.779, 6.714, 21.732], [4.526, 1.781, 23.548], [9.779, 9.443, 21.536], [6.279, 8.186, 23.124], [2.747, 6.43, 16.087], [6.037, 10.517, 17.874], [2.779, 9.438, 21.537], [8.006, 6.389, 17.964], [5.888, 9.042, 16.304], [2.955, 2.74, 17.748], [4.446, 10.811, 15.697], [1.028, 5.597, 22.032], [9.779, 8.185, 23.119], [1.029, 4.223, 23.504], [1.028, 1.78, 23.55], [6.586, 5.044, 13.782], [2.779, 8.186, 23.124], [2.778, 1.464, 21.732], [4.566, 2.767, 19.669], [4.458, 1.455, 18.162], [9.779, 2.93, 23.132], [6.278, 2.93, 23.13], [1.04, 0.175, 19.862], [9.773, 3.889, 19.47], [8.027, 4.223, 23.506], [8.02, 2.864, 19.255], [2.777, 4.187, 21.548], [8.434, 5.861, 16.035], [6.858, 8.093, 17.852], [4.527, 0.348, 22.018], [1.024, 7.036, 23.554], [6.278, 1.464, 21.736], [9.875, 4.329, 16.003], [2.849, 9.282, 19.475], [8.028, 1.781, 23.552], [0.804, 6.722, 18.439], [5.963, 2.64, 17.483], [9.951, 2.87, 17.37], [2.658, 7.41, 14.255], [1.027, 9.476, 23.49], [2.847, 4.113, 19.378], [8.028, 0.351, 22.018], [2.861, 10.45, 17.779], [9.878, 5.26, 17.936], [6.1, 9.293, 19.462], [2.778, 2.93, 23.128], [4.451, 8.192, 19.322], [8.219, 3.192, 15.433], [4.199, 8.062, 16.243], [9.352, 5.302, 12.795], [1.025, 2.946, 19.555], [0.988, 5.405, 19.974], [4.99, 6.654, 13.791], [9.763, 1.461, 12.852], [6.934, 10.742, 15.379], [7.717, 3.279, 13.342], [1.5, 5.248, 13.204], [2.515, 9.502, 15.614], [2.483, 5.559, 17.924], [9.462, 7.749, 18.499], [6.088, 4.259, 15.872], [1.086, 1.455, 17.941], [1.575, 7.94, 16.943], [8.69, 7.542, 14.142], [8.011, 1.524, 17.325]]}, "run_times": ["melt and quench of 2 cells with the learned potential PET-MAD, 64 runs (163 atoms): 2,127 to 6,183 s each on 4 vCPUs (AMD EPYC, Intel Xeon).", "r²SCAN relaxation in VASP, 128 runs (163 atoms): 764 to 6,133 s each on 16 vCPUs (AMD EPYC, Intel Xeon).", "HSE06 single point in VASP, 4 runs (163 atoms): 1,410 to 1,821 s each on 16 vCPUs (AMD EPYC, Intel Xeon)."]}